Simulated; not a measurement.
{"subject": "A step of wet etching: the Si–O bond of Si(CH₃)(OH)₂–OSiH₃, attacked in water by H₃PO₄, with 4 further water molecules", "context": "The cluster is a free molecule that stands for one site of a low-k organosilicate, with no lattice to hold it. The etchant is met in hot phosphoric acid. Clusters and etchants are crossed systematically, so this needn't be a workable etch, and one step's rate isn't a film's etch rate.", "cluster_smiles": "C[Si:1](O)(O)[O:2][SiH3]", "etchant_smiles": "[OH:3]P(O)(O)=O", "numbered_atoms": "1 is the centre, 2 leaves it, and 3 or an atom like it attacks. Protons on N, O, S and halogens are free to move, so the names are of the starting forms.", "total_charge": 0, "method": {"search": "A learned potential (OrbMol-v2), with a correction for the solvent that we fitted to DFT, searched at random for the complexes, intermediates and saddles, with protons passing directly or by way of the other molecules. It kept only paths on which the named etchant breaks the named bond, though a water may bind the centre too, and which leave the cluster's other bonds whole. So an attack by another of the molecules, on another bond or on a capping group may be faster. Most of that search ran on a quicker network that we taught to copy the potential, which then refined the lowest. All structures are closed shells, so no path by way of radicals, or of the solid's own electrons and holes, was searched.", "structures_and_vibrations": "B3LYP-D4 in PySCF, in a C-PCM continuum of water with SMD's radii (but at least 2 Å for metals), then converged the lowest candidates, followed each saddle downhill to both its ends by relaxations in short steps, and gave the vibrations, by differences of its forces. Its basis is def2-SVP on H to F, and def2-TZVP on heavier atoms without the main groups' f functions, with diffuse functions on N, chalcogens and halogens. Every structure, vibration and energy here is from DFT or beyond. ", "energies": "Final energies are single points by PySCF, in the def2-TZVPD basis with density fitting, in SMD's continuum of water at 25 °C, with SMD18's radii for Br and I and at least 2 Å for each metal. Elements past Kr have def2's scalar-relativistic core potentials, and there is no other relativity, no spin–orbit coupling and no counterpoise correction. The second continuum is C-PCM, with 1.2 times the van der Waals radii (1.32 Å for H, and at least 2.4 Å for metals) and no surface tensions. The values in a vacuum are on the same structures. There most ions with two or more negative charges don't bind their last electrons, which only the basis holds in. CCSD(T) is a composite estimate of its basis limit in a vacuum, with ωB97M-V's solvation energy added: Hartree–Fock in quadruple zeta, MP2's correlation extrapolated from triple and quadruple zeta (both by PySCF), and Psi4's DLPNO-CCSD(T) less its local MP2 in triple zeta, with its normal cut-offs, but for a tight one on pairs and looser ones on triples. The bases are jun-cc-pV(n+d)Z for H, B to F and Al to Cl, cc-pwCVnZ for the d block, and aug-cc-pwCVnZ less its highest diffuse shell for the heavier p block, with core potentials from Cu on. The d block's outer cores and the heavier p block's d shells are correlated, and other cores are frozen. On 14 small reactions of ours, the local approximation was 0.014 eV (0.6% of their mean size) from canonical CCSD(T) on average, and at most 0.04 eV (3%), and bound every complex a little too weakly.", "charges_and_bond_orders": "Charges, Wiberg's bond orders (both in intrinsic atomic orbitals) and frontier levels are ωB97M-V's in SMD. Atoms are numbered by their lines in that point's own structure, and angles are in degrees.", "free_energies": "A free energy adds to each method's energy the zero-point and thermal terms of a rigid rotor and harmonic oscillator, with Grimme's free-rotor entropy for soft modes, at 1 mol/L. Each state is the lowest arrangement that was found for it, with no symmetry number or entropy of conformers, so values are for one bond. Changes of conformer and of hydrogen bonds, the moves of protons away from an intermediate's centre or within the reactants' and products' complexes, and a metal's uptake of water are all taken to be fast.", "barriers_and_rates": "The barrier is the largest rise in free energy along the path, from the separate reactants, their complex, or any intermediate that is reached before that rise's top. B3LYP-D4, with estimated thermal terms, judges which minima off the path are so reached. But where such a minimum seemed deep enough to raise the barrier, and its way in lay within about 30 kJ/mol of that top, ωB97M-V at 25 °C settles it for all methods. Every method's barrier is along the path that is lowest by ωB97M-V, which needn't be its own lowest. Rates are Eyring's, with no tunnelling or recrossing. The continuum is that of pure water at 25 °C at every temperature, which is a rough stand-in for a hot or concentrated bath, and its own entropy is counted in the energy. Bringing molecules together costs a gas's entropy here, so a barrier from the separate reactants probably grows too fast with temperature, by roughly 15 kJ/mol in 100 K, and these rates give no reliable activation energy."}, "known_errors": "These calculations missed their check against measurements, in every method. On 31 measured rates of molecules in water, ωB97M-V's barriers are 13 kJ/mol (17%) off on average, which is over a hundredfold in rate. It orders 49 of 53 clearly different pairs of molecules' rates rightly, but its differences are about as far off as the measured ones are large. Against 19 etch rates of Si, Ge and their compounds, each taken as one site's barrier, it's 27 kJ/mol (30%) off, and orders only 16 of 21 clear pairs rightly, so it doesn't predict selectivities. Its 22 activation energies are 30 kJ/mol (51%) too low on average. No molecule tested an oxidation, fluoride's attack on Si, or any bond of Si or Ge but Si–O, and nothing tested HfO₂, ZrO₂, a low-k film or any III–V compound but AlN. For Si–O bonds, ωB97M-V's barriers are 13 kJ/mol (19%) too high on average for four methylsiloxanes with H₃O⁺ and OH⁻, but 30 (30%) too low against six etch rates of silica. In our own tests, three new searches in place of the one, with an earlier and less thorough way of following them up, moved 102 barriers by 4 kJ/mol (6%) on average, 13 of them by over 10, and by at most 26. Converging and vibrating the structures again in a triple-zeta basis on every atom moved 21 smaller cases' barriers by 1.2 kJ/mol (1.4%) on average, and by at most 4. The forces leave out the grid's response. Adding it, on a finer grid, moved 34 structures' free energies by 0.3 kJ/mol on average (0.4% of a typical barrier), and by at most 3.", "separate_reactants": {"about": "The zero of every level is the cluster alone at 1 mol/L, and the etchant together with its waters at 1 mol/L, each in the continuum.", "cluster": {"centre": "Si2", "centre's_charge": 1.86, "centre's_neighbours": [{"atoms": "Si2–O5", "group": "O(Si), which leaves", "length_ang": 1.635, "bond_order": 0.72, "charge": -1.02, "hydrogen_bonds_accepted": 0}, {"atoms": "Si2–C1", "group": "CH₃", "length_ang": 1.839, "bond_order": 0.8, "charge": -0.94, "angle_from_the_leaving_atom": 112}, {"atoms": "Si2–O3", "group": "OH", "length_ang": 1.648, "bond_order": 0.75, "charge": -0.91, "hydrogen_bonds_accepted": 0, "angle_from_the_leaving_atom": 110}, {"atoms": "Si2–O4", "group": "OH", "length_ang": 1.653, "bond_order": 0.74, "charge": -0.92, "hydrogen_bonds_accepted": 0, "angle_from_the_leaving_atom": 104}], "highest_filled_eV": -10.98, "lowest_empty_eV": 0.73}, "etchant_with_its_waters": {"molecules": "H₃PO₄ + 4 H₂O", "highest_filled_eV": -11.133}}, "mechanism": "associative: the centre takes a new group, and the bond breaks afterwards", "lowest_path_found": [{"point": "the reactants' complex", "molecules": "Si₂CH₈O₃ + H₃PO₄ + 4 H₂O", "free_energy_at_25_C_kJ_per_mol": {"ωB97M-V": 21.5, "PBE0-D3(BJ)": 12.6, "r²SCAN-D4": 10.6, "LC-ωPBE-D3(BJ)": 21.6, "ωB97M-V in C-PCM": 17.2}, "energy_without_thermal_terms_by_ωB97M-V_kJ_per_mol": -48.2, "centre": "Si2", "centre's_charge": 1.85, "centre's_neighbours": [{"atoms": "Si2–O5", "group": "O(Si), which leaves", "length_ang": 1.627, "bond_order": 0.74, "charge": -1.01, "hydrogen_bonds_accepted": 0}, {"atoms": "Si2–C1", "group": "CH₃", "length_ang": 1.841, "bond_order": 0.8, "charge": -0.94, "angle_from_the_leaving_atom": 111}, {"atoms": "Si2–O3", "group": "OH", "length_ang": 1.657, "bond_order": 0.71, "charge": -0.89, "hydrogen_bonds_accepted": 1, "angle_from_the_leaving_atom": 106}, {"atoms": "Si2–O4", "group": "OH", "length_ang": 1.648, "bond_order": 0.74, "charge": -0.9, "hydrogen_bonds_accepted": 1, "angle_from_the_leaving_atom": 106}]}, {"point": "saddle 1", "what": "Between the two ends of its descents, Si2–O11 forms.", "unstable_mode_per_cm": "99i", "that_mode_mostly_changes": ["Si2–O11"], "free_energy_at_25_C_kJ_per_mol": {"ωB97M-V": 74.5, "PBE0-D3(BJ)": 72.0, "r²SCAN-D4": 67.2, "LC-ωPBE-D3(BJ)": 74.8, "ωB97M-V in C-PCM": 80.8}, "energy_without_thermal_terms_by_ωB97M-V_kJ_per_mol": 0.0, "centre": "Si2", "centre's_charge": 1.8, "centre's_neighbours": [{"atoms": "Si2–O5", "group": "O(Si), which leaves", "length_ang": 1.679, "bond_order": 0.66, "charge": -1.03, "hydrogen_bonds_accepted": 0}, {"atoms": "Si2–C1", "group": "CH₃", "length_ang": 1.854, "bond_order": 0.81, "charge": -0.91, "angle_from_the_leaving_atom": 105}, {"atoms": "Si2–O3", "group": "OH", "length_ang": 1.685, "bond_order": 0.68, "charge": -0.85, "hydrogen_bonds_accepted": 2, "angle_from_the_leaving_atom": 98}, {"atoms": "Si2–O4", "group": "OH", "length_ang": 1.678, "bond_order": 0.69, "charge": -0.85, "hydrogen_bonds_accepted": 1, "angle_from_the_leaving_atom": 98}, {"atoms": "Si2–O11", "group": "O(P)", "length_ang": 2.306, "bond_order": 0.2, "charge": -1.03, "hydrogen_bonds_accepted": 0, "angle_from_the_leaving_atom": 173}]}, {"point": "intermediate 1", "what": "an adduct", "molecules": "Si₂CH₁₀PO₇⁻ + H₃O⁺ + 3 H₂O", "free_energy_at_25_C_kJ_per_mol": {"ωB97M-V": 70.7, "PBE0-D3(BJ)": 66.4, "r²SCAN-D4": 62.3, "LC-ωPBE-D3(BJ)": 68.6, "ωB97M-V in C-PCM": 74.2}, "energy_without_thermal_terms_by_ωB97M-V_kJ_per_mol": -7.2, "centre": "Si2", "centre's_charge": 1.78, "centre's_neighbours": [{"atoms": "Si2–O5", "group": "O(Si), which leaves", "length_ang": 1.73, "bond_order": 0.59, "charge": -1.04, "hydrogen_bonds_accepted": 0}, {"atoms": "Si2–C1", "group": "CH₃", "length_ang": 1.868, "bond_order": 0.79, "charge": -0.91, "angle_from_the_leaving_atom": 100}, {"atoms": "Si2–O3", "group": "OH", "length_ang": 1.707, "bond_order": 0.65, "charge": -0.84, "hydrogen_bonds_accepted": 2, "angle_from_the_leaving_atom": 92}, {"atoms": "Si2–O4", "group": "OH", "length_ang": 1.698, "bond_order": 0.67, "charge": -0.85, "hydrogen_bonds_accepted": 1, "angle_from_the_leaving_atom": 93}, {"atoms": "Si2–O11", "group": "O(P)", "length_ang": 1.945, "bond_order": 0.38, "charge": -0.99, "hydrogen_bonds_accepted": 0, "angle_from_the_leaving_atom": 172}]}, {"point": "saddle 2", "what": "Between the two ends of its descents, Si2–O5 breaks and H26 moves from O11 to O5.", "unstable_mode_per_cm": "735i", "that_mode_mostly_changes": ["O5–H26", "O11–H26"], "free_energy_at_25_C_kJ_per_mol": {"ωB97M-V": 82.2, "PBE0-D3(BJ)": 71.5, "r²SCAN-D4": 67.2, "LC-ωPBE-D3(BJ)": 74.9, "ωB97M-V in C-PCM": 84.6}, "energy_without_thermal_terms_by_ωB97M-V_kJ_per_mol": 17.3, "centre": "Si2", "centre's_charge": 1.77, "centre's_neighbours": [{"atoms": "Si2–O5", "group": "O(Si), which leaves", "length_ang": 1.952, "bond_order": 0.38, "charge": -0.93, "hydrogen_bonds_accepted": 1}, {"atoms": "Si2–C1", "group": "CH₃", "length_ang": 1.864, "bond_order": 0.8, "charge": -0.91, "angle_from_the_leaving_atom": 89}, {"atoms": "Si2–O3", "group": "OH", "length_ang": 1.687, "bond_order": 0.69, "charge": -0.87, "hydrogen_bonds_accepted": 1, "angle_from_the_leaving_atom": 84}, {"atoms": "Si2–O4", "group": "OH", "length_ang": 1.77, "bond_order": 0.56, "charge": -0.86, "hydrogen_bonds_accepted": 1, "angle_from_the_leaving_atom": 173}, {"atoms": "Si2–O7", "group": "O(P)", "length_ang": 1.691, "bond_order": 0.64, "charge": -0.97, "hydrogen_bonds_accepted": 0, "angle_from_the_leaving_atom": 87}], "other_changing_bonds": [{"atoms": "O5–H26", "length_ang": 1.209, "bond_order": 0.41}, {"atoms": "O11–H26", "length_ang": 1.203, "bond_order": 0.42}]}, {"point": "the products' complex", "molecules": "SiCH₇PO₆ + SiH₄O + 4 H₂O", "free_energy_at_25_C_kJ_per_mol": {"ωB97M-V": 24.1, "PBE0-D3(BJ)": 15.5, "r²SCAN-D4": 16.2, "LC-ωPBE-D3(BJ)": 21.9, "ωB97M-V in C-PCM": 24.3}, "energy_without_thermal_terms_by_ωB97M-V_kJ_per_mol": -38.3, "centre": "Si2", "centre's_charge": 1.84, "centre's_neighbours": [{"atoms": "Si2–O5", "group": "OH(Si), which leaves", "length_ang": 3.809, "bond_order": 0, "charge": -0.88, "hydrogen_bonds_accepted": 2}, {"atoms": "Si2–C1", "group": "CH₃", "length_ang": 1.834, "bond_order": 0.83, "charge": -0.94}, {"atoms": "Si2–O3", "group": "OH", "length_ang": 1.634, "bond_order": 0.79, "charge": -0.92, "hydrogen_bonds_accepted": 0}, {"atoms": "Si2–O4", "group": "OH", "length_ang": 1.639, "bond_order": 0.76, "charge": -0.91, "hydrogen_bonds_accepted": 1}, {"atoms": "Si2–O7", "group": "O(P)", "length_ang": 1.675, "bond_order": 0.64, "charge": -0.97, "hydrogen_bonds_accepted": 0}]}], "barrier": {"at_25_C_kJ_per_mol": {"ωB97M-V": 82.2, "PBE0-D3(BJ)": 72.0, "r²SCAN-D4": 67.2, "LC-ωPBE-D3(BJ)": 74.9, "ωB97M-V in C-PCM": 84.6}, "range_over_the_methods_kJ_per_mol": 17.4, "that_range_as_percent_of_ωB97M-V's_barrier": 21, "by_ωB97M-V_it_runs": "from the separate reactants to saddle 2", "its_parts_by_ωB97M-V_kJ_per_mol": {"energy_in_a_vacuum": -32.4, "the_continuum": 49.7, "zero_point_energy": 3.2, "thermal_enthalpy": -5.2, "minus_T_times_entropy": 66.9}, "the_same_rise_by_the_structures'_B3LYP-D4_kJ_per_mol": 73.8}, "rates": [{"celsius": 25, "barrier_by_ωB97M-V_kJ_per_mol": 82.2, "log10_of_the_rate_per_second_with_1_mol_per_L_of_etchant": {"ωB97M-V": -1.6, "PBE0-D3(BJ)": 0.2, "r²SCAN-D4": 1.0, "LC-ωPBE-D3(BJ)": -0.3, "ωB97M-V in C-PCM": -2.0}, "log10_of_the_dilute_rate_constant_from_the_separate_reactants_by_ωB97M-V_L_per_mol_s": -1.6}, {"celsius": 80, "barrier_by_ωB97M-V_kJ_per_mol": 94.5, "log10_of_the_rate_per_second_with_1_mol_per_L_of_etchant": {"ωB97M-V": -1.1, "PBE0-D3(BJ)": 0.4, "r²SCAN-D4": 1.1, "LC-ωPBE-D3(BJ)": 0.0, "ωB97M-V in C-PCM": -1.5}}, {"celsius": 160, "barrier_by_ωB97M-V_kJ_per_mol": 112.3, "log10_of_the_rate_per_second_with_1_mol_per_L_of_etchant": {"ωB97M-V": -0.6, "PBE0-D3(BJ)": 0.7, "r²SCAN-D4": 1.2, "LC-ωPBE-D3(BJ)": 0.3, "ωB97M-V in C-PCM": -0.9}}], "another_path": {"mechanism": "associative: the centre takes a new group, and the bond breaks afterwards", "points": ["the reactants' complex", {"point": "saddle 3", "what": "Between the two ends of its descents, Si2–O9 forms and H34 moves from O15 to O3.", "unstable_mode_per_cm": "120i", "that_mode_mostly_changes": ["Si2–O9", "O15–H34"], "free_energy_at_25_C_kJ_per_mol": {"ωB97M-V": 77.9, "PBE0-D3(BJ)": 75.2, "r²SCAN-D4": 72.9, "LC-ωPBE-D3(BJ)": 76.0, "ωB97M-V in C-PCM": 85.6}, "energy_without_thermal_terms_by_ωB97M-V_kJ_per_mol": 14.1, "centre": "Si2", "centre's_charge": 1.8, "centre's_neighbours": [{"atoms": "Si2–O5", "group": "O(Si), which leaves", "length_ang": 1.632, "bond_order": 0.74, "charge": -1.01, "hydrogen_bonds_accepted": 0}, {"atoms": "Si2–C1", "group": "CH₃", "length_ang": 1.843, "bond_order": 0.83, "charge": -0.91, "angle_from_the_leaving_atom": 119}, {"atoms": "Si2–O3", "group": "OH₂", "length_ang": 1.792, "bond_order": 0.5, "charge": -0.71, "hydrogen_bonds_accepted": 0, "angle_from_the_leaving_atom": 97}, {"atoms": "Si2–O4", "group": "OH", "length_ang": 1.636, "bond_order": 0.78, "charge": -0.89, "hydrogen_bonds_accepted": 1, "angle_from_the_leaving_atom": 115}, {"atoms": "Si2–O9", "group": "O(P)", "length_ang": 2.404, "bond_order": 0.17, "charge": -1.0, "hydrogen_bonds_accepted": 1, "angle_from_the_leaving_atom": 81}], "other_changing_bonds": [{"atoms": "O3–H34", "length_ang": 1.088, "bond_order": 0.55}, {"atoms": "O15–H34", "length_ang": 1.378, "bond_order": 0.28}]}, {"point": "intermediate 2", "what": "an adduct", "molecules": "Si₂CH₁₁PO₇ + 4 H₂O", "free_energy_at_25_C_kJ_per_mol": {"ωB97M-V": 60.0, "PBE0-D3(BJ)": 60.8, "r²SCAN-D4": 59.8, "LC-ωPBE-D3(BJ)": 59.8, "ωB97M-V in C-PCM": 56.4}, "energy_without_thermal_terms_by_ωB97M-V_kJ_per_mol": -8.5, "centre": "Si2", "centre's_charge": 1.77, "centre's_neighbours": [{"atoms": "Si2–O5", "group": "O(Si), which leaves", "length_ang": 1.739, "bond_order": 0.57, "charge": -1.01, "hydrogen_bonds_accepted": 1}, {"atoms": "Si2–C1", "group": "CH₃", "length_ang": 1.854, "bond_order": 0.82, "charge": -0.91, "angle_from_the_leaving_atom": 101}, {"atoms": "Si2–O3", "group": "OH", "length_ang": 1.675, "bond_order": 0.71, "charge": -0.87, "hydrogen_bonds_accepted": 1, "angle_from_the_leaving_atom": 92}, {"atoms": "Si2–O4", "group": "OH₂", "length_ang": 2.041, "bond_order": 0.33, "charge": -0.73, "hydrogen_bonds_accepted": 0, "angle_from_the_leaving_atom": 172}, {"atoms": "Si2–O7", "group": "O(P)", "length_ang": 1.698, "bond_order": 0.62, "charge": -0.96, "hydrogen_bonds_accepted": 0, "angle_from_the_leaving_atom": 93}]}, {"point": "saddle 4", "what": "Between the two ends of its descents, Si2–O5 breaks, H20 moves from O4 to O15 and H26 moves from O11 to O5.", "unstable_mode_per_cm": "667i", "that_mode_mostly_changes": ["O5–H26", "O11–H26"], "free_energy_at_25_C_kJ_per_mol": {"ωB97M-V": 89.1, "PBE0-D3(BJ)": 77.8, "r²SCAN-D4": 73.3, "LC-ωPBE-D3(BJ)": 83.2, "ωB97M-V in C-PCM": 88.7}, "energy_without_thermal_terms_by_ωB97M-V_kJ_per_mol": 25.7, "centre": "Si2", "centre's_charge": 1.78, "centre's_neighbours": [{"atoms": "Si2–O5", "group": "O(Si), which leaves", "length_ang": 2.058, "bond_order": 0.33, "charge": -0.95, "hydrogen_bonds_accepted": 1}, {"atoms": "Si2–C1", "group": "CH₃", "length_ang": 1.862, "bond_order": 0.81, "charge": -0.91, "angle_from_the_leaving_atom": 88}, {"atoms": "Si2–O3", "group": "OH", "length_ang": 1.674, "bond_order": 0.71, "charge": -0.86, "hydrogen_bonds_accepted": 1, "angle_from_the_leaving_atom": 86}, {"atoms": "Si2–O4", "group": "OH", "length_ang": 1.746, "bond_order": 0.57, "charge": -0.85, "hydrogen_bonds_accepted": 1, "angle_from_the_leaving_atom": 173}, {"atoms": "Si2–O7", "group": "O(P)", "length_ang": 1.684, "bond_order": 0.64, "charge": -0.97, "hydrogen_bonds_accepted": 0, "angle_from_the_leaving_atom": 85}], "other_changing_bonds": [{"atoms": "O4–H20", "length_ang": 1.461, "bond_order": 0.22}, {"atoms": "O5–H26", "length_ang": 1.253, "bond_order": 0.37}, {"atoms": "O11–H26", "length_ang": 1.166, "bond_order": 0.46}, {"atoms": "O15–H20", "length_ang": 1.048, "bond_order": 0.61}]}, "the products' complex"], "barrier_at_25_C_kJ_per_mol": {"ωB97M-V": 89.1, "PBE0-D3(BJ)": 77.8, "r²SCAN-D4": 73.3, "LC-ωPBE-D3(BJ)": 83.2, "ωB97M-V in C-PCM": 88.7}}, "net_reaction": {"about": "That bond's reaction with the neutral reagent, between separate molecules in the continuum with no explicit water, each at 1 mol/L but for water, which is pure. Against eight measured equilibria, ωB97M-V's net reactions are 28 kJ/mol (109%) too favourable for the four in which HF replaces a borate's OH, and 6 (47%) off on average for the rest.", "smiles": "C[Si](O)(O)O[SiH3] + O=P(O)(O)O >> C[Si](O)(O)OP(=O)(O)O + O[SiH3]", "free_energy_at_25_C_kJ_per_mol": {"ωB97M-V": 5.0, "PBE0-D3(BJ)": 4.6, "r²SCAN-D4": 5.5, "LC-ωPBE-D3(BJ)": 4.6, "CCSD(T)": 5.8, "ωB97M-V in C-PCM": 3.8}, "energy_without_thermal_terms_by_ωB97M-V_kJ_per_mol": 1.0}, "other_saddles_or_held_points": {"about": "These are the structures' own B3LYP-D4 energies, with no thermal terms, above the reactants' complex. None is on the paths above.", "list": [{"between": ["intermediate 1", "a side reaction's product"], "is_a_saddle": true, "energy_kJ_per_mol": 63.5, "changing_bonds_ang": ["Si–O 1.84", "O–H 1.28", "O–H 1.14"]}, {"between": ["intermediate 2", "an adduct"], "is_a_saddle": true, "energy_kJ_per_mol": 73.8, "changing_bonds_ang": ["O–H 1.14", "O–H 1.28"]}, {"between": ["the products' complex", "an adduct"], "is_a_saddle": true, "energy_kJ_per_mol": 76.7, "changing_bonds_ang": ["Si–O 2.31", "O–H 1.05", "O–H 1.48"]}]}, "starts_in_the_search": 9842, "series": ["Si–OSiH₃, with OH or CH₃ on the centre, in which what changes is the number of CH₃ groups on the centre", "Si(OH)₂R–OSiH₃, in which what changes is the group R on the centre", "Si(CH₃)(OH)₂–OSiH₃ with each etchant"], "structures_ang": {"the separate cluster": ["C -0.397 -0.706 -1.971", "Si 0.187 -0.639 -0.228", "O 1.637 -1.423 -0.179", "O -0.876 -1.294 0.856", "O 0.368 0.902 0.288", "Si 0.000 2.008 1.450", "H -0.552 -1.749 -2.290", "H -1.351 -0.166 -2.078", "H 0.341 -0.245 -2.646", "H 2.095 -1.509 0.671", "H -1.137 -2.221 0.750", "H 0.542 1.575 2.761", "H 0.614 3.298 1.059", "H -1.471 2.168 1.558"], "the reactants' complex": ["C 2.602 2.432 1.341", "Si 1.095 1.619 0.665", "O 0.473 0.523 1.740", "O 1.383 0.882 -0.782", "O -0.078 2.714 0.399", "Si -1.520 3.233 -0.194", "O -2.021 -0.213 1.720", "P -2.341 -1.167 0.512", "O -3.812 -1.668 0.817", "O -2.579 -0.324 -0.768", "O -1.336 -2.261 0.362", "O -0.667 -0.041 -2.366", "O 1.168 -2.009 1.582", "O 2.414 -1.598 -0.883", "O 0.120 -2.638 -1.918", "H 2.995 3.180 0.634", "H 2.380 2.936 2.295", "H 3.390 1.683 1.523", "H 0.848 -0.411 1.753", "H 1.875 0.018 -0.813", "H -1.706 2.752 -1.583", "H -2.626 2.739 0.659", "H -1.512 4.714 -0.180", "H -1.064 0.122 1.755", "H -3.906 -2.210 1.621", "H 0.054 0.398 -1.853", "H -0.361 -0.974 -2.446", "H -1.772 -0.192 -1.431", "H 1.763 -1.989 0.801", "H 0.286 -2.220 1.199", "H 3.257 -1.848 -1.289", "H 1.705 -2.077 -1.379", "H -0.049 -3.473 -2.379", "H -0.456 -2.634 -1.115"], "saddle 1": ["C 1.172 2.479 0.578", "Si 1.082 1.037 -0.585", "O 1.475 -0.487 0.017", "O -0.126 1.011 -1.749", "O 2.399 1.229 -1.609", "Si 3.682 2.158 -2.014", "O 0.269 -0.926 2.341", "P -1.050 -0.108 1.957", "O -2.259 -0.998 2.058", "O -1.214 0.951 3.154", "O -0.814 0.587 0.647", "O -3.731 -0.939 -0.209", "O -1.797 -1.004 -1.883", "O -1.712 -3.549 1.240", "O -0.201 -2.643 -0.827", "H 1.264 2.131 1.618", "H 0.255 3.082 0.510", "H 2.033 3.127 0.355", "H 2.371 -0.774 -0.224", "H 0.218 1.161 -2.645", "H 3.248 3.538 -2.356", "H 4.347 1.553 -3.194", "H 4.655 2.234 -0.894", "H 0.906 -0.893 1.579", "H 0.433 -1.991 -0.460", "H -0.508 1.620 3.179", "H -2.595 -0.921 -1.235", "H -3.264 -0.924 0.669", "H -4.263 -0.129 -0.237", "H -1.244 -0.161 -1.819", "H -1.238 -4.018 1.943", "H -1.939 -2.666 1.624", "H -1.172 -1.744 -1.483", "H -0.681 -3.024 -0.044"], "intermediate 1": ["C 1.175 2.486 0.612", "Si 0.937 0.977 -0.462", "O 1.494 -0.546 0.070", "O -0.194 0.994 -1.728", "O 2.275 1.163 -1.542", "Si 3.523 2.124 -1.947", "O 0.321 -0.938 2.372", "P -0.949 -0.091 1.935", "O -2.203 -0.907 1.991", "O -1.110 1.033 3.057", "O -0.640 0.547 0.593", "O -3.707 -0.894 -0.259", "O -1.776 -1.047 -1.937", "O -1.751 -3.516 1.227", "O -0.180 -2.670 -0.830", "H 1.409 2.173 1.643", "H 0.242 3.069 0.658", "H 1.982 3.152 0.273", "H 2.394 -0.742 -0.233", "H 0.231 1.163 -2.583", "H 3.065 3.487 -2.331", "H 4.235 1.527 -3.106", "H 4.492 2.268 -0.827", "H 0.974 -0.961 1.615", "H 0.459 -2.024 -0.458", "H -0.363 1.655 3.111", "H -2.577 -0.949 -1.297", "H -3.227 -0.852 0.609", "H -4.215 -0.071 -0.318", "H -1.227 -0.192 -1.876", "H -1.302 -3.987 1.945", "H -1.955 -2.622 1.593", "H -1.154 -1.775 -1.518", "H -0.678 -3.035 -0.052"], "saddle 2": ["C 0.905 -1.855 2.140", "Si 0.159 -0.463 1.151", "O -1.051 0.544 1.756", "O 1.446 0.724 1.407", "O -1.323 -1.642 0.676", "Si -2.666 -2.016 1.575", "O 0.468 -0.339 -0.507", "P -0.217 -0.530 -1.909", "O -0.977 0.838 -2.198", "O 0.801 -0.740 -2.974", "O -1.258 -1.648 -1.719", "O 0.708 3.069 -1.790", "O 3.274 0.112 -2.270", "O -2.664 1.463 -0.317", "O 2.606 1.865 -0.504", "H 1.792 -1.546 2.713", "H 1.207 -2.657 1.446", "H 0.173 -2.293 2.835", "H -0.702 1.354 2.158", "H 2.152 1.380 0.306", "H -3.151 -3.348 1.138", "H -3.749 -1.025 1.366", "H -2.308 -2.063 3.010", "H 1.899 0.707 2.262", "H -1.694 1.067 -1.513", "H -1.386 -1.750 -0.526", "H 0.070 2.349 -1.988", "H 0.216 3.705 -1.248", "H 3.769 -0.641 -1.911", "H 2.400 -0.259 -2.562", "H -3.493 0.960 -0.342", "H -2.191 1.143 0.488", "H 2.914 1.147 -1.170", "H 1.869 2.385 -0.982"], "the products' complex": ["C 3.044 -0.778 1.409", "Si 1.297 -0.377 1.020", "O 0.261 -1.540 1.511", "O 0.901 1.073 1.675", "O -1.716 -2.330 -0.248", "Si -2.436 -3.831 -0.214", "O 1.177 -0.240 -0.645", "P 0.197 0.043 -1.839", "O -0.800 1.161 -1.359", "O 1.059 0.696 -2.951", "O -0.483 -1.200 -2.300", "O -2.687 0.210 0.184", "O 2.606 2.531 -2.144", "O -1.622 1.431 2.410", "O 1.641 3.330 0.246", "H 3.165 -0.960 2.489", "H 3.703 0.058 1.125", "H 3.369 -1.679 0.866", "H -0.470 -1.842 0.922", "H 1.366 2.543 0.774", "H -3.560 -3.889 -1.181", "H -2.937 -4.010 1.166", "H -1.450 -4.887 -0.546", "H -0.045 1.239 1.962", "H -1.572 0.837 -0.789", "H -1.280 -2.006 -1.092", "H -2.498 -0.757 0.122", "H -3.606 0.327 -0.103", "H 2.605 3.306 -2.728", "H 1.688 1.467 -2.646", "H -1.882 2.365 2.405", "H -2.111 1.021 1.659", "H 2.251 2.853 -1.268", "H 0.825 3.834 0.110"], "saddle 3": ["C 1.006 -2.263 0.241", "Si 0.537 -0.681 1.063", "O 1.257 -0.954 2.681", "O -0.965 -0.433 1.664", "O 1.371 0.674 0.699", "Si 1.246 2.062 -0.183", "O -2.804 -0.159 -0.195", "P -1.917 -0.103 -1.407", "O -0.441 -0.217 -1.084", "O -2.385 -1.198 -2.440", "O -2.166 1.243 -2.256", "O -1.245 1.700 3.423", "O 1.292 -0.664 -3.107", "O -0.858 -1.480 -4.534", "O 1.097 0.846 4.357", "H 1.611 -2.897 0.907", "H 1.578 -2.062 -0.675", "H 0.100 -2.819 -0.042", "H 2.130 -1.382 2.718", "H -1.726 -0.335 1.018", "H 2.144 3.048 0.467", "H -0.137 2.592 -0.167", "H 1.698 1.855 -1.577", "H -1.875 2.051 -1.798", "H -1.272 0.947 2.787", "H -1.815 -1.296 -3.275", "H -2.004 1.565 4.012", "H 1.781 1.522 4.221", "H 0.707 -0.465 -2.330", "H 1.680 0.190 -3.350", "H -1.079 -0.848 -5.235", "H -0.001 -1.158 -4.148", "H 0.227 1.279 4.119", "H 1.229 -0.161 3.426"], "intermediate 2": ["C 1.026 -1.200 2.085", "Si -0.207 -0.427 0.937", "O -1.567 0.393 1.469", "O 0.749 1.345 1.269", "O -1.155 -1.817 0.498", "Si -2.411 -2.551 1.280", "O 0.293 -0.150 -0.662", "P -0.005 -0.568 -2.134", "O -1.069 0.446 -2.688", "O 1.197 -0.574 -3.000", "O -0.675 -1.996 -2.048", "O -0.482 3.203 -0.260", "O 3.561 -0.421 -1.588", "O -2.647 1.457 -0.862", "O 3.304 1.228 0.564", "H 1.012 -0.694 3.063", "H 2.043 -1.089 1.675", "H 0.828 -2.270 2.236", "H -1.415 1.216 1.958", "H 1.720 1.315 1.014", "H -2.488 -3.946 0.786", "H -3.695 -1.867 0.992", "H -2.179 -2.556 2.745", "H 0.352 2.069 0.708", "H -1.749 0.788 -2.022", "H -0.983 -2.156 -1.106", "H -1.295 2.747 -0.566", "H 0.019 3.386 -1.070", "H 4.267 -0.164 -2.200", "H 2.743 -0.467 -2.139", "H -3.602 1.546 -1.004", "H -2.527 1.013 0.008", "H 3.402 0.661 -0.245", "H 3.639 2.100 0.305"], "saddle 4": ["C 0.575 -1.631 2.444", "Si -0.069 -0.502 1.111", "O -1.508 0.337 1.278", "O 0.907 0.904 1.457", "O -1.234 -2.069 0.461", "Si -2.098 -3.229 1.249", "O 0.609 -0.548 -0.430", "P 0.202 -0.866 -1.916", "O -0.797 0.281 -2.354", "O 1.421 -0.931 -2.771", "O -0.656 -2.145 -1.870", "O -0.103 2.738 -1.690", "O 3.423 0.576 -1.747", "O -1.727 2.930 0.399", "O 2.059 2.225 -0.334", "H 1.067 -2.505 1.990", "H -0.242 -2.008 3.079", "H 1.301 -1.123 3.094", "H -2.303 -0.167 1.050", "H 1.617 1.679 0.443", "H -3.092 -3.808 0.309", "H -2.810 -2.626 2.405", "H -1.228 -4.324 1.749", "H 0.911 1.236 2.366", "H -0.490 1.224 -2.195", "H -1.020 -2.219 -0.765", "H -0.764 2.910 -0.955", "H -0.172 3.474 -2.318", "H 3.909 1.013 -2.463", "H 2.740 0.007 -2.193", "H -2.662 3.078 0.190", "H -1.682 2.004 0.744", "H 2.630 1.577 -0.897", "H 1.285 2.510 -0.920"]}, "run_times": ["search by a learned potential (OrbMol-v2) plus a model of solvation (34 atoms): 1,145 s on 32 vCPUs (AMD EPYC).", "convergence of saddles, with the descents to their ends, by B3LYP-D4 in C-PCM water, in PySCF, 7 runs (34 atoms): 716 to 1,703 s each on 16 vCPUs (AMD EPYC).", "relaxation of the lowest candidates by B3LYP-D4 in C-PCM water, in PySCF, 5 runs (34 atoms): 82 to 864 s each on 16 vCPUs (AMD EPYC, Intel Xeon).", "vibrations by B3LYP-D4 in C-PCM water, in PySCF, 8 runs (34 atoms): 962 to 1,616 s each on 32 vCPUs (AMD EPYC, Intel Xeon).", "def2-TZVPD single points in PySCF, in four functionals in SMD water, and in ωB97M-V also in C-PCM and a vacuum, 10 runs (34 atoms): 1,052 to 1,436 s each on 8 vCPUs (AMD EPYC, Intel Xeon).", "search by a learned potential (OrbMol-v2) plus a model of solvation, 3 runs (14 to 20 atoms): 89 to 636 s each on 16 vCPUs (AMD EPYC, Intel Xeon).", "relaxation of the lowest candidates by B3LYP-D4 in C-PCM water, in PySCF, 3 runs (6 to 14 atoms): 17 to 193 s each on 4 vCPUs (AMD EPYC).", "vibrations by B3LYP-D4 in C-PCM water, in PySCF, 3 runs (6 to 14 atoms): 21 to 393 s each on 4 vCPUs (AMD EPYC).", "relaxation of the lowest candidates by B3LYP-D4 in C-PCM water, in PySCF, 2 runs (16 to 20 atoms): 182 to 241 s each on 8 vCPUs (AMD EPYC).", "vibrations by B3LYP-D4 in C-PCM water, in PySCF, 2 runs (16 to 20 atoms): 161 to 343 s each on 16 vCPUs (AMD EPYC).", "search by a learned potential (OrbMol-v2) plus a model of solvation, 2 runs (6 to 8 atoms): 18 to 161 s each on 4 vCPUs (AMD EPYC).", "def2-TZVPD single points in PySCF, in four functionals in SMD water, and in ωB97M-V also in C-PCM and a vacuum, 5 runs (6 to 20 atoms): 39 to 464 s each on 4 vCPUs (AMD EPYC, Intel Xeon)."]}